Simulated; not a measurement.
{"formula": "V3SiC", "space_group": "Cmcm", "property": "electric field gradients and quadrupole couplings", "method": {"name": "r²SCAN", "program": "dft", "known_error": "In our tests on 74 crystals, 83 quadrupole couplings of various elements lay typically 10% from the measured ones, and within 25% four times in five, though small ones can be far off."}, "notes": ["The gradients are for atoms at rest. Vzz is the tensor's principal value of largest size. A coupling is the size of eQVzz/h, for the isotope's tabulated quadrupole moment Q (Stone, IAEA, INDC(NDS)-0833, 2021). A site's number counts its element's sites in the structure's order."], "caution": "Some of these results are doubtful; see the notes after them.", "values": {"sites": {"V1": {"Vzz_1e21_V_per_m2": -7.58, "asymmetry": 0.68, "Vzz_axis": "along c", "isotope": "51V", "quadrupole_coupling_size_MHz": 9.53, "highest_NQR_line_MHz": 1.94}, "V2": {"Vzz_1e21_V_per_m2": 2.27, "asymmetry": 0.27, "Vzz_axis": "along c", "isotope": "51V", "quadrupole_coupling_size_MHz": 2.86, "highest_NQR_line_MHz": 0.608}, "Si": {"Vzz_1e21_V_per_m2": -1.73, "asymmetry": 0.86}, "C": {"Vzz_1e21_V_per_m2": -0.52, "asymmetry": 0.04}}}, "structure": {"cell": {"a": 3.046, "b": 9.691, "c": 7.759}, "sites": [["V", "4c", 0, 0.0475, 0.25], ["V", "8f", 0, 0.3656, 0.0499], ["Si", "4c", 0, 0.7464, 0.25], ["C", "4a", 0, 0, 0]], "relaxed_in": "r²SCAN", "starting_structure": "a calculated one, made by putting other elements into a structure from the Materials Project or the Crystallography Open Database and relaxing it with the learned potential PET-OMat"}, "ground_state": {"method": "r²SCAN", "program": "dft", "energy_above_hull_meV_per_atom": 26, "magnetic_order": "none"}, "notes_on_the_results": {"notes": ["By Löwdin's projections, V1's d orbitals hold 3.96 electrons, and dxy + dx²−y² − (dxz + dyz)/2 − dz² is +0.03, with z along the axis of Vzz; V2's d orbitals hold 4.00 electrons, and dxy + dx²−y² − (dxz + dyz)/2 − dz² is −0.04, with z along the axis of Vzz. These counts move charge from anions to cations, so they compare only between sites with like neighbours, and to about 0.03 electron. A positive imbalance makes Vzz more positive, but uneven p orbitals, which aren't counted, often outweigh it.", "At Si and C, a coarser mesh of k-points may change the gradient by up to a quarter, or by 0.04 × 10²¹ V/m² where it is small.", "Where the asymmetry is near 1, Vzz's sign and axis say little.", "The remaining notes are on the crystal's structure and ground state.", "The crystal lies 26 meV per atom above another structure of this formula, one built by analogy with a form of Ce₃SiC, in space group Pnma."]}, "run_times": {"this_property": ["r²SCAN single point with electric field gradients, 2 runs (10 atoms): 12 s (1,800 k-points) and 19 s (3,402 k-points) on 16 vCPUs (AMD EPYC).", "r²SCAN single point (10 atoms, 800 k-points): 25 s on 4 vCPUs (AMD EPYC).", "Together these used 9.9 vCPU-minutes."]}}